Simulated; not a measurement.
{"formula": "TbPO4", "space_group": "I4_1/amd", "property": "point defect", "of": {"defect": "F on O's site"}, "method": {"name": "DD-RSH-CAM supercell at one k-point, with the atoms held where r²SCAN left them after a search in PBEsol, and corrected for its size", "program": "VASP 6.6.1, with our DFT code for the band gap and the permittivities, and pydefect 0.10.1 for the correction", "known_error": "Seventeen donors' levels were 0.19 eV from measured ones on average, but the six deeper than 0.1 eV were 0.4 off and the worst 1.7."}, "notes": ["Charges from +1 to −1 were calculated, in a supercell of 72 atoms whose images lie 9.8 Å apart. There, at one mean-value k-point, away from Γ, VASP relaxed eleven defect structures with PBEsol, and then, with r²SCAN, the best at each charge that the defect held. A relaxation stops, often at its first step in the second functional, once it is predicted to gain under 4 meV more in the first or 8 meV in the second, and that gain is counted. One that runs out of steps may have up to 50 meV left. The size correction (after Kumagai and Oba) uses a static permittivity of 8.1 to 9.1 by axis.", "Only the nearest neighbours are listed, so longer bonds may be left out.", "In our tests on nine oxides of Zn, Cd or main-group metals, DD-RSH-CAM's gap was always wider than the measured one, by 0.7 eV on average. So this gap may be too wide, and levels may lie nearer one edge or both than is given.", "The remaining notes are on the crystal's structure and ground state.", "Tb is calculated as trivalent, with its 4f electrons held in the core, so their moment and levels are left out. Its PAW file is pslibrary's, regenerated with an added f projector that was set by agreement with VASP.", "Tb's filled 4f level can really lie above the anions' bands, and narrow the gap greatly.", "The gap in r²SCAN is usually too narrow, unless a real 4f level lies inside it."], "caution": "Some of these results are doubtful; see the notes after them.", "structure": {"origin_choice": 2, "cell": {"a": 6.925, "c": 6.044}, "sites": [["Tb", "4a", 0, 0.75, 0.125], ["P", "4b", 0, 0.25, 0.375], ["O", "16h", 0, 0.0757, 0.2164]], "relaxed_in": "r²SCAN", "starting_structure": "a measured one from the Crystallography Open Database"}, "values": {"host_band_gap_eV": 10.0, "stable_charges": [1, -1], "transition_levels": [{"charges": "+1/-1", "above_valence_band_eV": 6.31, "below_conduction_band_eV": 3.68}]}, "ground_state": {"method": "r²SCAN", "program": "our DFT code", "energy_above_hull_meV_per_atom": 0, "magnetic_order_without_4f_moments": "none"}, "notes_on_the_results": {"notes": ["VASP then ran DD-RSH-CAM on three of the defect's structures and on the perfect cell, with the atoms held. Those are the states that were stable in r²SCAN or might become so, and the hybrid hasn't tested any other charge. The valence-band top is the perfect cell's highest level, moved by r²SCAN's step from its k-point to the true top, and the gap of 10.0 eV is DD-RSH-CAM's by our DFT code. The 4f electrons of Tb are held in the core, so any band edge, level or trapping that they would bring is left out. DD-RSH-CAM's share of exact exchange falls from 100% at short range to 32% at long range, which is the inverse of the crystal's electronic permittivity, and is half way between at 0.3 Å.", "As the Fermi level rises through the gap, the defect's charge goes from +1 to −1. (+1/−1) lies 6.31 eV above the valence-band top and 3.68 eV below the conduction-band bottom. It takes more than one electron at once (negative U), and there the charge 0 lies 0.35 eV higher.", "Counting from the valence-band top, the study from r²SCAN's energies, in HSE06's gap of 7.9 eV, has (+1/−1) at 4.73 eV. That puts (+1/−1) 3.15 eV below HSE06's conduction-band bottom.", "At a charge of +1, it has 1 P at 1.64 Å and 1 Tb at 2.52 Å, where O had 1 P at 1.54 Å and 1 Tb at 2.32 Å. At a charge of −1, it has 2 Tb at 2.16 to 2.21 Å and 1 O at 2.60 Å, where O had 1 P at 1.54 Å and 2 Tb at 2.32 to 2.39 Å (of which 1 P is now 3.03 Å away), and lies 0.3 Å off the site, and one P atom has moved 1.2 Å away from the defect's site.", "At a charge of +1, DD-RSH-CAM leaves a force of 1.0 eV/Å, net of any in the perfect cell, on an atom, so that state might gain up to some tenths of an eV by relaxing.", "The remaining notes are on the crystal's structure and ground state.", "Only estimates put some other structures of this formula higher, so one may still be lower. They rest partly on a stored DFT result in VASP's r²SCAN, shifted by a fit to the scale of our DFT code's r²SCAN, and partly on a structure that a learned potential relaxed, and DFT didn't."]}, "run_times": {"this_property": ["Our DFT code, r²SCAN DFPT permittivity and Born charges with their ground state (12 atoms, 4×4×4 k-mesh): 31 s on 4 vCPUs (AMD EPYC 9R05).", "Our DFT code, RPA@r²SCAN dielectric matrix at one q-point with its ground state (12 atoms, 4 k-points, 1,301 empty bands, 150 eV screening cutoff): 25 s on 16 vCPUs (Intel Xeon).", "Our DFT code, DD-RSH-CAM single point (12 atoms, 32 k-points): 13 s on 16 vCPUs (Intel Xeon).", "Our DFT code, DD-RSH-CAM's screened stand-in single point with band energies (12 atoms, 32 k-points, bands at 2 k-points): 25 s on 16 vCPUs (Intel Xeon).", "Our DFT code, r²SCAN single point (12 atoms, 4×4×4 k-mesh): 8 s on 4 vCPUs (Intel Xeon).", "Our DFT code, HSE06 single point with band energies (12 atoms, 32 k-points, bands at 2 k-points): 18 s on 16 vCPUs (Intel Xeon).", "Our DFT code, r²SCAN single point with band energies (12 atoms, 5×5×5 k-mesh, bands at 4 k-points): 9 s on 4 vCPUs (Intel Xeon).", "Our DFT code, r²SCAN DFPT Γ-point phonons, permittivity and Born charges with their ground state (12 atoms, 4×4×4 k-mesh): 43 s on 16 vCPUs (AMD EPYC).", "pydefect, finite-size charge corrections, 12 runs: 2 to 3 s each on 4 vCPUs, summing to 28 s.", "Its runs, timed or not, include those on the perfect crystal, and the semilocal search for the defect's structures."]}}